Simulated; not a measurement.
{"formula": "C12H4Cl8CrN2", "space_group": "C2/c", "property": "effective masses", "method": {"name": "r²SCAN+rVV10 without spin–orbit coupling or phonons, as the bare bands' conductivity masses, averaged over each edge's carriers at 300 K", "program": "The DFT code and BoltzTraP2 26.3.1"}, "notes": ["A carrier's mass is the harmonic mean over directions.", "The distance to the next band is the least at one k-point, among the states within 0.1 eV of the edge.", "A density-of-states mass gives the effective density of states at 300 K, and can lie under the conductivity mass where a band isn't parabolic.", "Coordinates of k are in the reciprocal axes of the conventional cell."], "caution": "The crystal's structure or ground state is in some doubt; see the notes after the results.", "structure": {"cell": {"a": 14.111, "b": 8.542, "c": 14.307, "beta": 96.96}, "sites": [["Cr", "4e", 0, 0.1995, 0.25], ["C", "8f", 0.0062, 0.2679, 0.8989], ["C", "8f", 0.0314, 0.4165, 0.8724], ["C", "8f", 0.0322, 0.4555, 0.1273], ["C", "8f", 0.0837, 0.2457, 0.5724], ["C", "8f", 0.1211, 0.4839, 0.0942], ["C", "8f", 0.1475, 0.3686, 0.5677], ["N", "8f", 0.0133, 0.3128, 0.1607], ["H", "8f", 0.0551, 0.1709, 0.8959], ["H", "8f", 0.2172, 0.3505, 0.5453], ["Cl", "8f", 0.1182, 0.0608, 0.5427], ["Cl", "8f", 0.1286, 0.065, 0.2836], ["Cl", "8f", 0.1422, 0.4474, 0.8373], ["Cl", "8f", 0.199, 0.3306, 0.0918]], "relaxed_in": "r²SCAN+rVV10", "starting_structure": "a measured one from the Crystallography Open Database"}, "values": {"electron_mass_mₑ": 6.2, "electron_masses_by_direction_mₑ": {"at 2° from c": 2.8, "along b": 16, "at 2° from the normal to the bc plane": 16}, "electron_density_of_states_mass_mₑ": 5.4, "effective_density_of_conduction_states_at_300_K_per_cm3": 3.2e+20, "conduction_bottom_at": "Γ", "distance_to_the_next_conduction_band_eV": 0.0, "hole_mass_mₑ": 6.6, "hole_masses_by_direction_mₑ": {"along c": 2.7, "normal to the bc plane": 24, "along b": 26}, "hole_density_of_states_mass_mₑ": 6.3, "effective_density_of_valence_states_at_300_K_per_cm3": 4e+20, "valence_top_at": "zone-boundary point k = (1, 0, 0)", "distance_to_the_next_valence_band_eV": 0.0}, "ground_state": {"method": "r²SCAN+rVV10", "program": "dft", "energy_above_hull_meV_per_atom": 308, "magnetic_order": "none"}, "notes_on_the_results": {"notes": ["The remaining notes are on the crystal's structure and ground state.", "In our tests on crystals of molecules, so narrow a gap in r²SCAN+rVV10 was typically 25 to 40% narrower than HSE06's."], "on_the_method": {"known_error": "We have no test on crystals of molecules or on bands as narrow as its electrons' and holes', whose masses depend strongly on the functional, and whose real carriers often hop as small polarons."}}, "run_times": {"this_property": ["r²SCAN+rVV10 single point with band energies, 5 runs (54 atoms, 16 k-points): from 25 s (bands at 21 k-points) to 4.0 min (bands at 320 k-points) on 16 vCPUs (Intel Xeon), summing to 14 min.", "BoltzTraP2, band interpolation and Boltzmann transport (54 atoms, 8 bands, 302 irreducible k-points): 3 s on 4 vCPUs (AMD EPYC).", "Together these used 3.6 vCPU-hours."]}}